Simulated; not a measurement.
{"formula": "AgSnAsTe3", "space_group": "P2_1/m", "property": "spin–orbit splittings at the band edges", "method": {"name": "r²SCAN with spin–orbit coupling", "program": "dft", "known_error": "In our tests on 11 semiconductors with no atom heavier than tellurium, r²SCAN's split-off energies were typically 5% under the measured ones (in Carrier and Wei, arXiv:cond-mat/0403409), while its gaps are usually too narrow, and its spin splittings have had only one test against measurement (Sakano et al., arXiv:1205.3005)."}, "notes": ["The bands, and so the gap, were made self-consistent with spin–orbit coupling, with no atom moved.", "The crystal has an inversion, which with time reversal keeps every level twofold, so no band's spins are split.", "Coordinates of k are in the reciprocal axes of the conventional cell.", "The remaining notes are on the crystal's structure and ground state.", "r²SCAN+rVV10 puts Cu's and Ag's filled d levels too high, so such a compound's gap is typically 0.6 to 1.1 eV too narrow, and can close."], "values": {"r²SCAN_gap_without_the_coupling_eV": 0.44, "r²SCAN_gap_with_the_coupling_eV": 0.37, "valence_top_at": "near k = (0.15, 0.05, −0.24)", "conduction_bottom_at": "near k = (0.22, 0.39, 0.35)", "valence_spin_splitting_meV": 0, "valence_spin_splitting_coefficient_α_eV_Å": 0, "conduction_spin_splitting_meV": 0, "conduction_spin_splitting_coefficient_α_eV_Å": 0}, "structure": {"cell": {"a": 8.567, "b": 4.177, "c": 9.691, "beta": 102.17}, "sites": [["Ag", "2e", 0.07, 0.25, 0.0906], ["Sn", "2e", 0.2111, 0.25, 0.7796], ["As", "2e", 0.6828, 0.25, 0.6139], ["Te", "2e", 0.1002, 0.25, 0.3812], ["Te", "2e", 0.5656, 0.25, 0.338], ["Te", "2e", 0.7236, 0.25, 0.9823]], "relaxed_in": "r²SCAN+rVV10", "starting_structure": "a calculated one from the Alexandria database"}, "ground_state": {"method": "r²SCAN+rVV10", "program": "dft", "energy_above_hull_meV_per_atom": 70, "magnetic_order": "none"}, "notes_on_the_results": {"notes": ["Without the coupling, neither edge is a threefold level that lies clear of the other bands, so no split-off energy is given."]}, "run_times": {"this_property": ["r²SCAN single point, 2 runs (12 atoms): 14 s (30 k-points) and 24 s (120 k-points) on 4 vCPUs (AMD EPYC).", "r²SCAN single point with band energies, 4 runs (12 atoms, 72 k-points): from 13 s (bands at 63 k-points) to 19 s (bands at 137 k-points) on 16 vCPUs (AMD EPYC), summing to 58 s.", "r²SCAN+SOC single point with band energies (12 atoms, 48 k-points, with a search for the band edges over many further k-points): 25 s on 16 vCPUs (AMD EPYC).", "Together these used 25 vCPU-minutes."]}}